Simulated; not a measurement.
{"formula": "ZnGa2S4", "space_group": "I-4", "property": "Pockels effect", "method": {"name": "r²SCAN perturbation theory for χ⁽²⁾, the Raman tensors, the Born charges and the vibrations at Γ, in a clamped cell at 0 K and at low optical frequency", "program": "The DFT code, with our own scripts for combining those by Veithen, Gonze and Ghosez's formula", "known_error": "In our tests on ten bulk crystals with gaps over 1.5 eV in r²SCAN, a main entry was typically 16% from the measured one and 0.6 to 1.3 times it, but three or four times off against films of AlN and GaN, and other entries were rougher."}, "notes": ["r is in Voigt's notation, with x, y and z along a, b and c. Symmetry gives the entries that aren't listed, and all change sign in the inverted crystal.", "Each largest value is over all polarisations of the light and directions of the field. The field's sense, which isn't given, is the one that makes r positive, and its parts' signs follow that.", "A field E changes the refractive index n by −n³rE/2.", "The remaining notes are on the crystal's structure and ground state.", "The gap in r²SCAN is typically 20 to 30% too narrow, by our tests."], "structure": {"cell": {"a": 5.311, "c": 10.399}, "sites": [["Zn", "2a", 0, 0, 0], ["Ga", "2b", 0, 0, 0.5], ["Ga", "2c", 0, 0.5, 0.25], ["S", "8g", 0.241, 0.2503, 0.6301]], "relaxed_in": "r²SCAN", "starting_structure": "a calculated one from the Materials Project"}, "values": {"largest_r_pm_per_V": 2.87, "largest_n3r_pm_per_V": 37.1, "largest_n3r_over_the_permittivity_along_the_field_pm_per_V": 4.34, "of_the_largest_r": {"light_polarised": "at θ = 54° from z and φ = −44° from x", "field": "at θ = 56° from z and φ = −43° from x", "electrons_part_pm_per_V": 2.43, "ions_part_pm_per_V": 0.44, "clamped_permittivity_along_the_field": 8.57, "vibrations_that_give_most": [{"frequency_cm-1": 110, "part_pm_per_V": 0.23, "kinetic_energy": "39% on Zn, 31% on S and 30% on Ga"}, {"frequency_cm-1": 172, "part_pm_per_V": 0.19, "kinetic_energy": "59% on Ga and 40% on S"}, {"frequency_cm-1": 258, "part_pm_per_V": 0.14, "kinetic_energy": "59% on S, 26% on Zn and 15% on Ga"}]}, "r_pm_per_V": {"r41": -2.5, "r63": -2.44, "r51": 0.13, "r13": 0.12}, "electrons_parts_pm_per_V": {"r41": -2.09, "r63": -2.13, "r51": 0.07, "r13": 0.08}, "ions_parts_pm_per_V": {"r41": -0.41, "r63": -0.31, "r51": 0.06, "r13": 0.05}, "refractive_indices_for_light_polarised": {"across c": 2.34, "along c": 2.362}}, "ground_state": {"method": "r²SCAN", "program": "dft", "energy_above_hull_meV_per_atom": 0, "magnetic_order": "none"}, "notes_on_the_results": {"notes": ["The electrons' response keeps r²SCAN's own gap, which is about 2.9 eV on its k-mesh, though a mesh can miss the band edges. The cell is clamped, as above its acoustic resonances, so the part that a piezoelectric strain adds is left out.", "The product n³r is largest for about the same light and field as r.", "The ratio of n³r to the clamped permittivity along the field is largest for about the same light and field as r."]}, "run_times": {"this_property": ["r²SCAN DFPT Raman tensors and χ⁽²⁾ with their ground state (7 atoms, 5×5×5 k-mesh, 5×5×5 k-mesh for the density and further k-points of its own for the field's response): 78 s on 16 vCPUs (AMD EPYC).", "r²SCAN DFPT Γ-point phonons, permittivity and Born charges with their ground state (7 atoms, 5×5×5 k-mesh, 5×5×5 k-mesh for the density and further k-points of its own for the field's response): 15 s on 16 vCPUs (AMD EPYC).", "Together these used 25 vCPU-minutes."]}}